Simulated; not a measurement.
{"formula": "NbMn2Pt3", "space_group": "P4/mmm", "property": "Bader charges", "method": {"name": "r²SCAN, with Bader's analysis of the density", "program": "our DFT code", "known_error": "In our tests on over 100 crystals, our DFT code's and VASP's mean charges of an element differed by 0.01 e in the median, and by about 0.3 e at most, in perchlorates, where our DFT code's match a calculation with all the electrons."}, "notes": ["Sites are numbered by element in the order of the structure's list, and are given only where an element's atoms differ by 0.05 e or more.", "A Bader charge is not an oxidation state: in a salt it's usually smaller, and in an alloy it also counts how the atoms share the space.", "Our own script averages the atoms' charges, and gives any maximum of the density on a bond between two like atoms of a non-metal or metalloid to those atoms.", "Electrons between the atoms, as in an electride, count as an atom's unless the density has a maximum there.", "The values leave out spin–orbit coupling.", "The remaining notes are on the crystal's structure and ground state.", "r²SCAN can give a metal moments that are too large, or that the real one lacks, and can choose the wrong order.", "r²SCAN's large moments on Mn made several metals' volumes over 5% too large in our tests."], "structure": {"cell": {"a": 2.824, "c": 11.451}, "sites": [["Nb", "1a", 0, 0, 0], ["Mn", "2g", 0, 0, 0.3395], ["Pt", "1d", 0.5, 0.5, 0.5], ["Pt", "2h", 0.5, 0.5, 0.1745]], "relaxed_in": "r²SCAN", "starting_structure": "a calculated one from the Alexandria database"}, "values": {"mean_charges_e": {"Nb": 1.19, "Mn": 0.93, "Pt": -1.01}, "charges_of_unlike_sites_e": {"Pt1": -0.96, "Pt2": -1.04}, "mean_basin_volumes_Å3": {"Nb": 13.0, "Mn": 10.5, "Pt": 19.1}}, "ground_state": {"method": "r²SCAN", "program": "our DFT code", "energy_above_hull_meV_per_atom": 9, "magnetic_order": "antiferromagnetic"}, "run_times": {"this_property": ["Our DFT code, r²SCAN single point with Bader charges (12 atoms, 486 k-points, spin-polarised): 24 s on 16 vCPUs (AMD EPYC)."]}}